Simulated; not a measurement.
{"formula": "Li2NpSnBr8", "space_group": "P-1", "property": "effective masses", "method": {"name": "r²SCAN+rVV10 without spin–orbit coupling or phonons, as the bare bands' conductivity masses, averaged over each edge's carriers at 300 K", "program": "The DFT code and BoltzTraP2 26.3.1", "known_error": "We have no test on magnets or on bands as narrow as its electrons', whose masses depend strongly on the functional, and whose real carriers often hop as small polarons."}, "notes": ["A carrier's mass is the harmonic mean over directions.", "The distance to the next band is the least at one k-point, among the states within 0.1 eV of the edge.", "A density-of-states mass is that of one band with both spins which would hold as many carriers.", "The moments are held in their order, which a real crystal may have lost at 300 K. Another order, even of nearly the same energy, can halve or double a heavy mass.", "In reality an actinide's 5f bands are much changed by spin–orbit coupling and by correlation, which are left out, so the figures for any edge that is made of them are only a rough guide.", "Coordinates of k are in the reciprocal axes of the conventional cell.", "The remaining notes are on the crystal's structure and ground state.", "A partly filled 5f shell has several states in r²SCAN, and a calculation can end in one that is up to 0.1 eV per atom above the lowest, with another gap and another ranking of the magnetic orders.", "The ground state's moments on neptunium are the spins alone, without the orbital moments that spin–orbit coupling brings. The real moments on neptunium, and their order, may be quite different, or they may vanish.", "r²SCAN puts the filled 5f levels of neptunium too high and the empty ones too low, so the real gap may be much wider than r²SCAN's, as it was by 1.5 to 2 eV in our tests of three dioxides.", "r²SCAN+rVV10 can choose the wrong magnetic order, or give one to a crystal that really has none."], "caution": "Some of these results are doubtful; see the notes after them.", "values": {"electron_mass_mₑ": 22, "electron_masses_by_direction_mₑ": {"at 11° from [1−10]": 14, "at 10° from [11−1]": 23, "at 12° from [111]": 44}, "electron_density_of_states_mass_mₑ": 13, "effective_density_of_conduction_states_at_300_K_per_cm3": 1.2e+21, "conduction_bottom_at": "near k = (0.53, 0.3, −0.24)", "distance_to_the_next_conduction_band_of_its_spin_eV": 0.0, "distance_to_the_conduction_bottom_of_the_other_spin_eV": 0.61, "hole_mass_mₑ": 1.2, "hole_masses_by_direction_mₑ": {"at 5° from c": 0.51, "at 12° from [1−10]": 2.3, "at 8° from [110]": 10}, "hole_density_of_states_mass_mₑ": 1.2, "effective_density_of_valence_states_at_300_K_per_cm3": 3.3e+19, "valence_top_at": "zone-boundary point k = (0.5, 0, −0.5)", "distance_to_the_next_valence_band_of_its_spin_eV": 0.65, "distance_to_the_valence_top_of_the_other_spin_eV": 0.13}, "structure": {"cell": {"a": 6.749, "b": 6.845, "c": 8.657, "alpha": 72.19, "beta": 89.88, "gamma": 78.15}, "sites": [["Li", "2i", 0.4596, 0.3467, 0.6753], ["Np", "1a", 0, 0, 0], ["Sn", "1b", 0, 0, 0.5], ["Br", "2i", 0.0953, 0.2649, 0.7013], ["Br", "2i", 0.1226, 0.233, 0.1767], ["Br", "2i", 0.3802, 0.7517, 0.0404], ["Br", "2i", 0.4088, 0.739, 0.57]], "relaxed_in": "r²SCAN+rVV10", "starting_structure": "a calculated one from the Alexandria database"}, "ground_state": {"method": "r²SCAN+rVV10", "program": "dft", "energy_above_hull_meV_per_atom": 62, "magnetic_order": "ferromagnetic", "kind_of_order_is_decided_in_this_method": false}, "notes_on_the_results": {"notes": ["The conduction band comes within 0.02 eV of its bottom at the zone-boundary point k = (0.5, 0, −0.5) too.", "The gap of these bands, 0.94 eV, is well under HSE06's, 1.78, so their edges may be other states than the real ones, or have other shapes.", "The remaining notes are on the crystal's structure and ground state.", "The magnetic order is undecided, since the lowest states are too close to rank with confidence."]}, "run_times": {"this_property": ["r²SCAN+rVV10 single point with band energies, 6 runs (12 atoms, 120 k-points, spin-polarised): from 66 s (bands at 74 k-points) to 3.2 min (bands at 320 k-points) on 16 vCPUs (Intel Xeon), summing to 13 min.", "BoltzTraP2, band interpolation and Boltzmann transport (12 atoms, 6 bands, 596 irreducible k-points): 6 s on 4 vCPUs (AMD EPYC).", "Together these used 3.5 vCPU-hours."]}}